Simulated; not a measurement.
{"formula": "La2YMg5", "space_group": "I4/mmm", "property": "orbital make-up of the electronic states", "method": {"name": "r²SCAN, with Löwdin's projections of the states", "program": "our DFT code", "known_error": "In our tests on 61 crystals, our DFT code and VASP agreed within 0.05 eV on a centre and 1 point on a share nine times in ten, but another choice of orbitals often changes a share by 10 to 60% of itself, and typically moves a centre by 0.1 eV, or by 0.3 for an early metal's d and 0.7 for a metal's p."}, "notes": ["Our DFT code projects the states on free atoms' orbitals, made orthogonal by Löwdin's method, and our own script averages over energy, so counts and shares are approximate.", "A shell's centre is the mean energy of the middle 80% of its filled states, over all its element's atoms, and its marks are the means around their 10% and 90% points. Its count includes its share of the bonds, so a formally empty shell has one too.", "Energies are from the Fermi level, and states are counted down to −12 eV, or −17 for La 5d and Y 4d. A shell may have gaps between its marks, so its centre is a mean and needn't be a level. Weight in a distant band can pull a mark far out, and the centre too.", "Densities of states are of both spins, and are converged to about 5%, except beside narrow peaks and in dips. Those at the Fermi level are averaged over about 0.1 eV, so beside a steep edge they take in its tail.", "The rest of the states lies in shells that aren't named, such as most elements' outer s, or in no orbital, as between the atoms. Most metals' empty p shells aren't projected on, so their neighbours' counts and shares take in part of that weight.", "The d shells of La and Y are wide enough to take in part of the neighbours' states, so their weight in the filled states and at the Fermi level can be too high.", "The f shell of La is empty in the free atom, so its count is mixed in from other states, and its weight in the filled states and at the Fermi level depends much on the projection."], "caution": "The crystal's structure or ground state is in some doubt; see the notes after the results.", "values": {"filled_shells": {"La 5d": {"electrons_per_atom": 2.8, "centre_eV": -1.08, "lower_mark_eV": -2.7, "upper_mark_eV": -0.2}, "La 4f": {"electrons_per_atom": 0.1, "centre_eV": -0.59, "lower_mark_eV": -1.8, "upper_mark_eV": -0.1}, "Y 4d": {"electrons_per_atom": 2.9, "centre_eV": -1.12, "lower_mark_eV": -2.8, "upper_mark_eV": -0.2}}, "states_at_the_fermi_level_per_eV_per_atom": 0.84, "mean_states_per_eV_per_atom_in_ranges_from_the_fermi_level": {"−1.5 to 0 eV": 0.78, "−0.3 to 0 eV": 0.92, "0 to 0.3 eV": 0.63, "0 to 1.5 eV": 0.74}, "shares_at_the_fermi_level_percent": {"La 5d": 41, "Y 4d": 24, "La 4f": 4, "the rest": 32}, "states_at_the_fermi_level_per_eV_per_atom_of_its_element": {"La 5d": 1.36, "La 4f": 0.14, "Y 4d": 1.57}}, "structure": {"cell": {"a": 5.203, "c": 16.545}, "sites": [["La", "4e", 0, 0, 0.2615], ["Y", "2a", 0, 0, 0], ["Mg", "2b", 0, 0, 0.5], ["Mg", "8g", 0, 0.5, 0.1113]], "relaxed_in": "r²SCAN", "starting_structure": "a calculated one from the Alexandria database"}, "ground_state": {"method": "r²SCAN", "program": "our DFT code", "energy_above_hull_meV_per_atom": 46, "magnetic_order": "ferromagnetic", "kind_of_order_is_decided_in_this_method": false}, "notes_on_the_results": {"notes": ["Within 1.5 eV of the Fermi level the density of states, per eV and atom and averaged over about 0.1 eV, is highest (1.39) at the upper end of that range. Within 1.5 eV of the Fermi level it is lowest (0.38) at the lower end of that range.", "The remaining notes are on the crystal's structure and ground state.", "The magnetic order is undecided, since the lowest states are too close to rank with confidence. DFT often gives a metal weak moments that the real one lacks, so this one's may not be real."]}, "run_times": {"this_property": ["Our DFT code, r²SCAN single point with density of states (8 atoms, 7×7×7 k-mesh, 13×13×13 k-mesh for the density of states, spin-polarised): 43 s on 16 vCPUs (AMD EPYC)."]}}